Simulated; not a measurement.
{"formula": "Co3Al2Si3", "space_group": "P-1", "property": "surface energy and work function", "of": {"face": "(0 0 1)", "terminations": ["half a plane of Si, with Co at 0.42 Å and Si at 0.92 Å beneath it as cut", "half a plane of Si, with Al at 0.52 Å beneath it as cut"]}, "method": {"name": "r²SCAN on a slab", "program": "dft", "known_error": "In our r²SCAN tests on four faces of Fe and Ni, work functions were 0.25 to 1.0 eV too low, and Fe's mean surface energy matched measurement; other magnets' are untested."}, "notes": ["The slab was started in the crystal's magnetic order, and no other was tried at the face.", "The surface stress is rough: in our test on one face of a metal, it went from 0.8 to 1.9 N/m with the mesh and the thickness.", "The moments are sizes, for each element's outermost atoms, however deep those lie. Each is within a sphere whose radius is about 0.4 of its atom's shortest bond, so a change in that bond at the face changes the value by that alone.", "The cut leaves half of one plane on each side, and a face that ends in a whole plane can have very different values.", "The slab's two sides differ, so its energy and stress are their means, and any pair of numbers is in the order of the terminations.", "The slab is bare and stoichiometric. A learned potential (PET-OMat) chose its cut and starting positions, from which r²SCAN relaxed it, with its middle held. A reconstruction may have been missed, and no other thickness was tried.", "The remaining notes are on the crystal's structure and ground state.", "r²SCAN puts the magnetic metals Cr, Fe and Co too low in energy beside many of their compounds, so one that has been made can seem unstable, most of all where that element is among its competing phases."], "caution": "The crystal's structure or ground state is in some doubt; see the notes after the results.", "structure": {"cell": {"a": 4.662, "b": 6.259, "c": 7.346, "alpha": 97.48, "beta": 108.44, "gamma": 103.81}, "sites": [["Co", "2i", 0.0152, 0.2998, 0.4148], ["Co", "2i", 0.1374, 0.3191, 0.0622], ["Co", "2i", 0.3838, 0.0071, 0.2219], ["Al", "2i", 0.0904, 0.65, 0.2767], ["Al", "2i", 0.3956, 0.675, 0.0083], ["Si", "2i", 0.1497, 0.9884, 0.8709], ["Si", "2i", 0.2701, 0.0468, 0.5127], ["Si", "2i", 0.4569, 0.5903, 0.6474]], "relaxed_in": "r²SCAN", "starting_structure": "a guess, made by putting other elements into another crystal's structure, and relaxing or resizing it with learned potentials", "slab": {"atoms": 64, "thickness_A": 13.6, "surface_cell": {"a": 6.85, "b": 8.65, "gamma": 72.9}}}, "values": {"mean_surface_energy_J_per_m2": 1.65, "work_function_eV": [4.7, 4.68], "mean_tensile_surface_stress_averaged_over_directions_N_per_m": 2.6, "outer_atoms_move_out_from_slab_middle_A": [{"Si": -0.17}, {"Si": -0.04}], "moment_within_spheres_of_topmost_atoms_μB": [{"Co": 0.21}, {"Co": {"least": 0.08, "greatest": 0.88}}], "their_moment_within_spheres_in_the_crystal_μB": [{"Co": 0.25}, {"Co": 0.47}]}, "ground_state": {"method": "r²SCAN", "program": "dft", "energy_above_hull_meV_per_atom": 113, "magnetic_order": "ferromagnetic", "kind_of_order_is_decided_in_this_method": false}, "notes_on_the_results": {"notes": ["The cut breaks 19.4 Co–Si (2.23 to 2.59 Å), 12.4 Al–Si (2.62 to 2.85 Å), 7.1 Co–Al (2.46 to 2.53 Å) and 1.8 Si–Si (2.50 Å) bonds per nm², besides 5.3 Al–Si (2.89 to 2.92 Å) contacts, for the two new faces together.", "Another cut of this face gives 1.65 J/m², as the mean of its two sides.", "The remaining notes are on the crystal's structure and ground state.", "The magnetic order is undecided, since the lowest states are too close to rank with confidence. DFT often gives a metal weak moments that the real one lacks, so this one's may not be real."]}, "run_times": {"this_property": ["The learned potential PET-OMat, first guess at the structure, which DFT may not use (16 atoms): 9 s on 4 vCPUs (AMD EPYC).", "The learned potential PET-OMat, screening and relaxations of candidate slabs, 3 runs (at most 96 atoms): from 63 s (1 face) to 6.0 min (15 faces) on 16 vCPUs (AMD EPYC), summing to 8.4 min.", "r²SCAN relaxation in a fixed cell, 5 runs (spin-polarised, cell with vacuum): from 72 s (32 atoms, 40 k-points, 7 steps) to 8.1 min (64 atoms, 30 k-points, 8 steps) on 16 vCPUs (AMD EPYC), summing to 18 min.", "r²SCAN single point, 8 runs (spin-polarised): from 64 s (16 atoms, 1,080 k-points) to 8.2 min (64 atoms, 56 k-points, cell with vacuum) on 16 vCPUs (AMD EPYC), summing to 24 min.", "Together these used 13 vCPU-hours.", "These runs were for 4 cuts of its faces together."]}}